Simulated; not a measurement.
{"material": "CaSi on CdTe(001)", "family": "semiconductors under one contact", "design": {"semiconductor": "CdTe", "face": "(001)", "contact": "CaSi"}, "name": "CaSi on CdTe(001)", "semiconductor": "CdTe", "semiconductor_face": "(001)", "contact": "CaSi", "contact_structure": "CrB type", "contact_space_group": "Cmcm", "spin": "none, so any magnetic order is left out", "terminating_element": null, "segregated_element": null, "method": "Periodic cells of alternating semiconductor and contact, each with two interfaces and its own orientation of the contact, which takes the strain. The learned potential PET-MAD chose each cell's endings and arrangement. Our DFT code then relaxed all but the semiconductor's middle in r²SCAN (PAW, 480 eV). A barrier joins r²SCAN's Fermi level to the bulk's HSE06 band edges through the electrostatic potential in that middle, with spin–orbit coupling in the valence edge. It and the interface energy are means of the cell's two interfaces. The interface energy is against the bulk semiconductor and the strained contact, whose strain energy is the learned potential's, at the chemical potentials given, which are in the middle of any range that is left free, and against the pure element for any added atoms. That with no reservoir has each cell at the potentials that favour it least, of those that the two crystals allow. A relaxation has settled once its forces are under 0.12 eV/Å and the next step promises under 0.03 eV, or once they are under 0.35 eV/Å and two steps have gained under 0.03 eV.", "check_against_measurements": {"summary": "The calculated electron barriers were compared with 84 published values, for cleanly laid metals and a few silicides on 16 semiconductors, and their difference between two semiconductors under one contact was 0.42 eV off (root mean square), or 0.38 eV without two partly finished cases. Diamond, SiC, GaN and ZnO were then set aside, as their barriers had been 0.6 to 1.2 eV off in separate checks of changing the contact, and on the other eleven it was 0.30 eV off, against 0.58 eV for predicting none, with barriers that were 0.16 eV too low on average, and nearly 0.4 eV on ZnS, ZnTe and CdTe. The difference between two contacts on one III–V crystal was worse than predicting none, and so was that between two nitrides or other such compounds on Si or Ge. On Ge, counting a later comparison, six of the seven contacts that were calculated under 0.35 eV measure 0.49 to 0.60. The ordered alloys, InAs, GaSb, AlSb, AlP, BP, BAs, BeTe, CdSe, the polar faces of CdS, compound contacts on any of these but Si and Ge, hole barriers, interface energies and the effect of changing the face are unchecked.", "properties": {"electron barrier": {"bar": "missed, with an error in a change of 0.42 eV, against a bar of 0.40 and 1.50 for predicting no change, once two partly finished cases are counted", "least_change_taken_as_resolved": "0.45 eV"}}, "failed": {"a barrier's change between two contacts on one III–V crystal": "an error in a change of 0.22 eV, against a bar of 0.40 and 0.17 for predicting no change", "a barrier's change between two nitrides or other such compounds on Si or Ge": "an error in a change of 0.36 eV, against a bar of 0.40 and 0.26 for predicting no change"}}, "notes": ["every interface is clean and at 0 K; the search lets the outer 3 to 4 Å of each crystal mix, which for a reactive metal can take up most or all of the contact, as that may be only 11 Å thick", "the search is short and can miss the lowest arrangement, and the barriers have no image lowering or band bending", "the k-mesh is shifted to leave out the zone's centre, so states at a band's very edge aren't sampled; a negative barrier means that the Fermi level lies in the band, and its size is rough", "VASP supplied the band edges' small steps from the k-mesh to the true extrema, and the spin–orbit shift"], "caution": "Some of these results are doubtful; see the notes after them.", "electron_barrier_eV": 0.0, "hole_barrier_eV": 1.24, "hse06_band_gap_eV": 1.24, "interface_energy_J_per_m2": -0.74, "interface_energy_with_no_reservoir_J_per_m2": -0.07, "values_are": "means over the cells", "cells_without_a_result": 0, "barrier_standard_error_eV": 0.18, "barrier_standard_error_is": "from the difference between a cell's two interfaces", "chemical_potentials_against_the_elements_eV": {"Cd": -0.57, "Te": -0.57, "Ca": -0.61, "Si": -0.61}, "cells": [{"contact_face": "(021)", "contact_strains_percent": [-0.9, -3.8], "area_angstrom2": 86.1, "formula": "Ca32Cd28Si24Te32", "electron_barrier_eV": 0.0, "hole_barrier_eV": 1.24, "interface_energy_J_per_m2": -0.74, "rough_electron_barriers_at_the_semiconductors_upper_and_lower_faces_from_the_field_in_its_middle_eV": [0.19, -0.18], "k_mesh": [4, 4, 1], "largest_force_eV_per_angstrom": 0.055, "relaxation_settled": true, "thickest_mixed_layer_angstrom": 5.0, "contact_atoms": 56, "contact_atoms_over_3.6_angstrom_from_the_semiconductors": 35, "structure_from_the_learned_potential": {"lattice_angstrom": [[9.278, 0.0, 0.0], [0.0, 9.278, 0.0], [3.104, -0.247, 40.86]], "species": ["Ca", "Ca", "Ca", "Si", "Si", "Si", "Si", "Si", "Si", "Ca", "Ca", "Ca", "Ca", "Ca", "Ca", "Cd", "Te", "Te", "Te", "Te", "Ca", "Cd", "Cd", "Cd", "Te", "Te", "Te", "Te", "Cd", "Cd", "Cd", "Cd", "Te", "Te", "Te", "Te", "Cd", "Cd", "Cd", "Cd", "Te", "Te", "Te", "Te", "Cd", "Cd", "Cd", "Cd", "Te", "Te", "Te", "Te", "Cd", "Cd", "Cd", "Cd", "Te", "Te", "Te", "Te", "Cd", "Cd", "Cd", "Cd", "Te", "Te", "Te", "Te", "Cd", "Ca", "Cd", "Ca", "Te", "Te", "Te", "Te", "Cd", "Ca", "Ca", "Ca", "Ca", "Ca", "Cd", "Si", "Si", "Si", "Si", "Si", "Si", "Ca", "Ca", "Ca", "Ca", "Ca", "Ca", "Si", "Si", "Si", "Si", "Si", "Si", "Ca", "Ca", "Ca", "Ca", "Ca", "Ca", "Si", "Si", "Si", "Si", "Si", "Si", "Ca", "Ca", "Ca"], "cartesian_positions_angstrom": [[2.122, 3.376, -17.158], [8.316, 6.466, -17.154], [5.206, 0.247, -17.092], [4.945, 3.048, -16.031], [8.004, 9.252, -15.967], [1.832, 6.206, -15.959], [6.594, 4.713, -15.543], [0.352, 1.623, -15.274], [3.45, 7.842, -15.178], [0.112, 4.391, -14.156], [3.962, 5.02, -14.091], [6.339, 7.298, -13.958], [2.992, 1.457, -13.918], [6.978, 2.125, -13.882], [0.67, 8.285, -13.79], [3.813, 7.267, -12.159], [7.309, 4.733, -11.922], [2.195, 4.016, -11.873], [6.938, 9.279, -11.64], [2.193, 0.118, -11.254], [4.746, 4.759, -10.242], [9.243, 4.504, -9.875], [4.729, 0.075, -9.706], [9.067, 9.223, -9.708], [0.017, 6.843, -8.232], [4.653, 2.44, -8.224], [9.254, 2.283, -8.153], [4.669, 6.999, -8.184], [6.919, 2.324, -6.519], [6.986, 6.952, -6.535], [2.357, 2.315, -6.547], [2.341, 6.964, -6.548], [6.959, 4.639, -4.92], [6.959, 9.278, -4.92], [2.32, 4.639, -4.92], [2.32, 9.278, -4.92], [0.0, 0.0, -3.28], [0.0, 4.639, -3.28], [4.639, 0.0, -3.28], [4.639, 4.639, -3.28], [0.0, 2.32, -1.64], [0.0, 6.959, -1.64], [4.639, 2.32, -1.64], [4.639, 6.959, -1.64], [2.32, 6.959, 0.0], [2.32, 2.32, 0.0], [6.959, 6.959, 0.0], [6.959, 2.32, 0.0], [2.32, 9.278, 1.64], [2.32, 4.639, 1.64], [6.959, 9.278, 1.64], [6.959, 4.639, 1.64], [4.639, 4.639, 3.28], [4.639, 0.0, 3.28], [9.278, 4.639, 3.28], [9.278, 0.0, 3.28], [4.639, 6.959, 4.92], [4.639, 2.32, 4.92], [9.278, 6.959, 4.92], [9.278, 2.32, 4.92], [6.939, 2.161, 6.577], [6.959, 6.825, 6.56], [2.347, 2.496, 6.532], [2.323, 7.184, 6.517], [2.162, 0.192, 8.203], [6.796, 4.496, 8.18], [2.459, 4.849, 8.15], [7.042, 9.104, 8.304], [4.568, 8.896, 9.589], [9.315, 4.305, 9.831], [4.495, 4.649, 10.101], [0.099, 9.177, 10.554], [3.279, 7.622, 11.798], [1.815, 2.639, 11.729], [8.272, 6.303, 11.871], [6.772, 1.266, 12.016], [5.896, 4.033, 12.346], [5.842, 7.174, 13.71], [8.84, 3.447, 13.734], [2.984, 0.747, 13.873], [3.2, 4.751, 13.737], [0.492, 7.538, 14.201], [6.693, 1.34, 14.87], [6.118, 4.166, 15.125], [0.111, 0.944, 15.381], [3.16, 7.247, 15.469], [7.849, 5.754, 15.92], [1.68, 2.676, 15.976], [4.802, 8.884, 16.072], [4.479, 2.44, 17.113], [1.401, 5.475, 17.134], [7.629, 8.539, 17.187], [8.173, 2.978, 17.268], [2.012, 9.177, 17.355], [5.097, 6.061, 17.273], [4.827, 8.897, 18.474], [7.863, 5.74, 18.429], [1.7, 2.707, 18.441], [6.44, 1.244, 19.21], [0.229, 7.377, 19.22], [3.337, 4.327, 19.207], [3.019, 7.102, 20.34], [6.114, 4.006, 20.359], [9.206, 0.897, 20.355], [0.517, 4.586, 20.525], [3.611, 1.517, 20.507], [6.704, 7.681, 20.511], [6.38, 1.172, 21.641], [0.2, 7.372, 21.651], [3.312, 4.299, 21.637], [8.007, 2.784, 22.403], [1.837, 8.989, 22.425], [4.929, 5.939, 22.416], [4.641, 8.73, 23.608], [7.709, 5.654, 23.534], [1.565, 2.499, 23.52]]}, "structure_relaxed_in_r2scan": {"lattice_angstrom": [[9.278, 0.0, 0.0], [0.0, 9.278, 0.0], [3.128, -0.235, 40.873]], "species": ["Ca", "Ca", "Ca", "Si", "Si", "Si", "Si", "Si", "Si", "Ca", "Ca", "Ca", "Ca", "Ca", "Ca", "Cd", "Te", "Te", "Te", "Te", "Ca", "Cd", "Cd", "Cd", "Te", "Te", "Te", "Te", "Cd", "Cd", "Cd", "Cd", "Te", "Te", "Te", "Te", "Cd", "Cd", "Cd", "Cd", "Te", "Te", "Te", "Te", "Cd", "Cd", "Cd", "Cd", "Te", "Te", "Te", "Te", "Cd", "Cd", "Cd", "Cd", "Te", "Te", "Te", "Te", "Cd", "Cd", "Cd", "Cd", "Te", "Te", "Te", "Te", "Cd", "Ca", "Cd", "Ca", "Te", "Te", "Te", "Te", "Cd", "Ca", "Ca", "Ca", "Ca", "Ca", "Cd", "Si", "Si", "Si", "Si", "Si", "Si", "Ca", "Ca", "Ca", "Ca", "Ca", "Ca", "Si", "Si", "Si", "Si", "Si", "Si", "Ca", "Ca", "Ca", "Ca", "Ca", "Ca", "Si", "Si", "Si", "Si", "Si", "Si", "Ca", "Ca", "Ca"], "cartesian_positions_angstrom": [[2.118, 3.372, -17.175], [8.305, 6.459, -17.175], [5.199, 0.244, -17.106], [4.943, 3.051, -16.026], [7.994, 9.258, -15.98], [1.832, 6.209, -15.982], [6.592, 4.72, -15.518], [0.349, 1.618, -15.281], [3.456, 7.862, -15.219], [0.136, 4.387, -14.175], [3.924, 5.051, -14.118], [6.339, 7.307, -13.965], [3.006, 1.439, -13.967], [6.986, 2.125, -13.887], [0.719, 8.255, -13.839], [3.842, 7.238, -12.108], [7.344, 4.744, -11.939], [2.211, 3.986, -11.881], [6.915, 9.312, -11.608], [2.184, 0.114, -11.267], [4.766, 4.79, -10.286], [9.257, 4.473, -9.916], [4.695, 0.081, -9.718], [9.071, 9.228, -9.726], [0.022, 6.834, -8.242], [4.659, 2.456, -8.226], [9.261, 2.278, -8.14], [4.667, 7.006, -8.168], [6.918, 2.323, -6.536], [6.994, 6.952, -6.555], [2.363, 2.313, -6.561], [2.329, 6.968, -6.561], [6.959, 4.639, -4.92], [6.959, 9.278, -4.92], [2.32, 4.639, -4.92], [2.32, 9.278, -4.92], [0.0, 0.0, -3.28], [0.0, 4.639, -3.28], [4.639, 0.0, -3.28], [4.639, 4.639, -3.28], [0.0, 2.32, -1.64], [0.0, 6.959, -1.64], [4.639, 2.32, -1.64], [4.639, 6.959, -1.64], [2.32, 6.959, 0.0], [2.32, 2.32, 0.0], [6.959, 6.959, 0.0], [6.959, 2.32, 0.0], [2.32, 9.278, 1.64], [2.32, 4.639, 1.64], [6.959, 9.278, 1.64], [6.959, 4.639, 1.64], [4.639, 4.639, 3.28], [4.639, 0.0, 3.28], [9.278, 4.639, 3.28], [9.278, 0.0, 3.28], [4.639, 6.959, 4.92], [4.639, 2.32, 4.92], [9.278, 6.959, 4.92], [9.278, 2.32, 4.92], [6.939, 2.175, 6.596], [6.96, 6.832, 6.584], [2.34, 2.475, 6.546], [2.323, 7.189, 6.534], [2.181, 0.188, 8.218], [6.804, 4.5, 8.188], [2.481, 4.84, 8.129], [7.053, 9.118, 8.301], [4.593, 8.96, 9.656], [9.342, 4.324, 9.835], [4.482, 4.653, 10.149], [0.1, 9.218, 10.622], [3.274, 7.615, 11.819], [1.797, 2.633, 11.729], [8.267, 6.312, 11.871], [6.733, 1.272, 11.985], [5.923, 4.056, 12.374], [5.854, 7.192, 13.723], [8.844, 3.443, 13.748], [2.982, 0.736, 13.875], [3.226, 4.715, 13.784], [0.492, 7.499, 14.223], [6.661, 1.36, 14.874], [6.116, 4.179, 15.149], [0.116, 0.916, 15.36], [3.149, 7.226, 15.47], [7.85, 5.738, 15.934], [1.672, 2.653, 15.97], [4.797, 8.873, 16.062], [4.471, 2.428, 17.105], [1.402, 5.462, 17.138], [7.617, 8.538, 17.174], [8.164, 2.952, 17.272], [2.001, 9.157, 17.358], [5.085, 6.053, 17.275], [4.826, 8.896, 18.458], [7.862, 5.735, 18.427], [1.704, 2.694, 18.437], [6.44, 1.239, 19.199], [0.224, 7.372, 19.212], [3.334, 4.318, 19.202], [3.019, 7.093, 20.325], [6.117, 4.006, 20.353], [9.206, 0.894, 20.346], [0.526, 4.588, 20.521], [3.618, 1.511, 20.503], [6.707, 7.686, 20.504], [6.397, 1.183, 21.634], [0.212, 7.377, 21.644], [3.325, 4.302, 21.629], [8.016, 2.792, 22.413], [1.838, 8.994, 22.418], [4.933, 5.945, 22.413], [4.654, 8.75, 23.592], [7.735, 5.66, 23.529], [1.578, 2.515, 23.525]]}}], "notes_on_the_results": {"notes": ["in cell 1 the two interfaces together are rich in the semiconductor's anions, as the search could choose among a face's endings and add atoms; a real contact with fewer to draw on could have another barrier", "at electron barriers under 0.12 eV the Fermi level is inside r²SCAN's own conduction band, whose electrons may hold the barrier up", "in its cell the two crystals have mixed, so the interface isn't abrupt: the barrier there is that of the mixed layer found, and not of the contact's own crystal and face, and the interface energy includes the heat of that reaction, as far as this thin cell and short search let it go", "the search could add or remove atoms at the chemical potentials given, as if from a reservoir, and the interface energy includes what that gained; had the two crystals been their only source, with pure elements left over, the same cells would give −0.07 J/m², or less if those elements reacted in turn", "the calculated gap is 0.2 to 0.4 eV narrower than the measured one"]}, "run_times": ["structure search with the learned potential PET-MAD (116 atoms): 492 s on 16 vCPUs (Intel Xeon).", "r²SCAN relaxation in our DFT code (116 atoms): 193 s on 16 vCPUs (Intel Xeon).", "r²SCAN single point in our DFT code (116 atoms): 1,235 s on 16 vCPUs (AMD EPYC)."]}